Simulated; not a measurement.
{"material": "HfO2 with uncompensated vacancies on 3.12% of the O sites, as a (111) film at 0% biaxial strain", "series": ["HfO2 with n uncompensated anion vacancies, in a cell of 32 formula units, as a (111) film at 0% strain: the number n changes", "Fluorite oxides with 2 uncompensated anion vacancies, in a cell of 32 formula units, as a (111) film at 0% strain: the host changes", "HfO2 with 2 uncompensated anion vacancies, in a cell of 32 formula units, as a (111) film: the strain changes"], "method": "Plane-wave PAW DFT in our DFT code, with static nuclei, in a neutral periodic cell of 32 formula units, Hf32O62. Structures were searched with the learned potential PET-MAD, which also proposed the steps, and relaxed on r²SCAN+rVV10's forces at the k-point (¼, ¼, ¼). Values in r²SCAN, PBEsol and LDA are each relaxed again in that functional, on its own lattice, and HSE06's are single points on the r²SCAN+rVV10 structures. Energies, gaps and charges are taken on four k-points that include Γ, after a search for lower electronic states, which also tries spin in the main method, and in the others if the gap is narrow. A gap is between the last filled and the first empty level there, a defect's included. The smooth cutoff is centred at 570 eV, or 510 eV in HSE06. The film is a bulk cell with no surfaces, whose plane is held at this strain from the same composition's stress-free polar phase (positive is tensile). It can stretch and shear out of that plane. The polar phase's long axis is a, its polar and spacer layers alternate along b, and its polar axis is c. Space groups are those of the pure oxides. Each phase was tested for a plateau by relaxing its atoms further, towards 0.001 eV/Å, and then its cell if they moved, and any fall of over 0.5 meV per formula unit was kept. Coordinations are Hoppe's effective ones, with their weighted bond lengths. Uncompensated vacancies were put in one at a time, and r²SCAN+rVV10 tried each on every distinct site of each stress-free phase. The search for the tetragonal phase leans against forms in which Hf and Zr lose their eighth bond, and of two searches for a sevenfold phase, one that keeps it whole is preferred to one that half collapses. Each rival phase is clamped to the same plane, in the lowest of the orientations that fit it best. The polar phase has the film's named orientation, and is listed again in its own lowest one, which is the fair match for its rivals. Lattices are in the first one's axes. The orientations that are tried follow the pure phase's shape and symmetry, so with dopants or vacancies an untried one can lie lower. The other methods keep the main one's orientations, which needn't be their lowest, as the functionals differ in how far they favour a denser one. A phase that wasn't found may last in an orientation that fits less well. Two cells' levels are lined up by the mean electrostatic potential at their O atoms. There is no vibrational, surface or interface energy.", "known_errors": ["The checks against measurements give mean differences, for r²SCAN+rVV10 unless another method is named. Our marks were set beforehand. A value's is in brackets, and changes between compositions or stresses have to be within 50% of their size, with 80% going the right way.", "The polar phase's lattice constants, against measured ones of HfO2 with Ce, Y or Zr and of ZrO2: 0.6% off on 16 values (mark 1%). This met our marks.", "The HSE06 gap, against a film of Hf0.5Zr0.5O2: 6% too high on 1 value (mark 10%). This met our marks.", "The tetragonal phase's energy over the monoclinic's at 0 K, against the heats of that change in hot HfO2 and ZrO2: 28% too high on 2 values (mark 30%); the change is 98% off. This missed our marks.", "Whether the dopants with which one lab found a high remanent polarisation (Y, La, Sr, Ba, Nd, Sm and Er) favour polar over monoclinic HfO2, at 6.25%, more than those with a low one (Al, Ga, In, Mg, Co and Ni): 42 of 42 pairs go the right way. This met our marks. The order within either group wasn't tested.", "Which way HfO2's phases move with more Y, Sr, Ba, Mg or Ce, against experiment: 5 of 6 go the right way. This met our marks. The wrong one is Mg's.", "Other dopants weren't checked, nor the effects of vacancies or strain.", "VASP's r²SCAN+rVV10 differs by 6% on 23 energies (of 36 meV per formula unit on average).", "In undoped crystals, on 33 energies (of 47 meV per formula unit on average), the differences from the RPA are 6% for r²SCAN+rVV10, 33% for r²SCAN, 13% for PBEsol, 35% for LDA and 50% for HSE06.", "A doped cell's stress-free phases are searched twice, the second time harder. So a lower form may remain.", "Another quasi-random arrangement of the dopants changed 84 energies between phases by 24% on average, and 28 meV per formula unit at most."], "doubts": ["Some of these results are doubtful; see the notes after them."], "energy_over_the_polar_phase_meV_per_formula_unit": {"monoclinic (P2₁/c)": {"r²SCAN+rVV10": 52.8, "r²SCAN": 32.5, "PBEsol": 41.5, "LDA": 60.4, "HSE06": 16.0, "methods_agree_on_the_sign": "yes"}, "antipolar orthorhombic (Pbca)": {"r²SCAN+rVV10": -19.3, "r²SCAN": -15.9, "PBEsol": -17.5, "LDA": -19.6, "HSE06": -14.7, "methods_agree_on_the_sign": "yes"}, "tetragonal (P4₂/nmc)": {"r²SCAN+rVV10": 73.4, "r²SCAN": 72.5, "PBEsol": 68.3, "LDA": 62.8, "HSE06": 67.9, "methods_agree_on_the_sign": "yes"}, "best-oriented polar": {"r²SCAN+rVV10": 0.0, "r²SCAN": 0.0, "PBEsol": 0.0, "LDA": 0.0, "HSE06": 0.0, "methods_agree_on_the_sign": "too close to tell"}}, "lowest_of_these": {"r²SCAN+rVV10": "antipolar", "r²SCAN": "antipolar", "PBEsol": "antipolar", "LDA": "antipolar", "HSE06": "antipolar"}, "changes": {"from": "HfO2 with uncompensated vacancies on 3.12% of the O sites, stress-free", "the monoclinic (P2₁/c) phase's energy over that of the polar phase in the film's named orientation, in meV per formula unit": {"r²SCAN+rVV10": 88.0, "r²SCAN": 85.2, "PBEsol": 92.8, "LDA": 101.9, "HSE06": 76.4, "methods_agree_on_the_sign": "yes"}, "the antipolar orthorhombic (Pbca) phase's energy over that of the polar phase in the film's named orientation, in meV per formula unit": {"r²SCAN+rVV10": 0.5, "r²SCAN": 0.5, "PBEsol": 0.5, "LDA": 0.6, "HSE06": -0.7, "methods_agree_on_the_sign": "too close to tell"}, "the tetragonal (P4₂/nmc) phase's energy over that of the polar phase in the film's named orientation, in meV per formula unit": {"r²SCAN+rVV10": -0.2, "r²SCAN": -2.6, "PBEsol": -1.1, "LDA": 0.9, "HSE06": -1.4, "methods_agree_on_the_sign": "too close to tell"}, "the polar phase's gap, in eV": {"r²SCAN+rVV10": 0.0, "r²SCAN": 0.0, "PBEsol": 0.0, "LDA": 0.0, "HSE06": 0.0, "methods_agree_on_the_sign": "too close to tell"}, "the polar phase's last filled and first empty levels, in eV": {"HSE06": [0.0, 0.0]}}, "phases": {"polar orthorhombic (Pca2₁)": {"search": "PET-MAD relaxed 1 start, of which 1 kept this phase, and r²SCAN+rVV10 refined 2.", "r²SCAN+rVV10": {"a_b_c_A": [5.229, 5.015, 5.024], "volume_per_cation_site_A3": 32.94, "by_element": {"Hf": {"coordination": 6.6, "bond_A": 2.128, "bader_charge_e": 2.65}, "O": {"coordination": 3.4, "bond_A": 2.127, "bader_charge_e": -1.37}}, "mean_anion_shifts_from_fluorite_A": {"tetragonal_along_a": 0.36, "polar_along_c": 0.302, "antipolar_along_c": 0.3}, "mean_stress_in_the_plane_GPa": -0.1, "rms_shift_from_the_pure_phase_A": 0.04}, "r²SCAN": {"a_b_c_A": [5.243, 5.028, 5.041]}, "PBEsol": {"a_b_c_A": [5.226, 5.015, 5.022]}, "LDA": {"a_b_c_A": [5.181, 4.974, 4.976]}, "gap_eV": {"r²SCAN+rVV10": 1.6, "r²SCAN": 1.58, "PBEsol": 1.3, "LDA": 1.28, "HSE06": 2.17}, "lowest_sites_found": [{"what": "anion vacancy", "bonded_sites": ["Hf", "Hf", "Hf", "Hf"], "nearest_vacancy_A": 2.6}, {"what": "anion vacancy", "bonded_sites": ["Hf", "Hf", "Hf", "Hf"], "nearest_vacancy_A": 2.6}]}, "monoclinic (P2₁/c)": {"search": "PET-MAD relaxed 2 starts, of which 2 kept this phase, and r²SCAN+rVV10 refined 3.", "r²SCAN+rVV10": {"a_b_c_A": [5.048, 5.366, 5.16], "angles_deg": [84.8, 90.5, 88.1], "volume_per_cation_site_A3": 34.78, "by_element": {"Hf": {"coordination": 6.1, "bond_A": 2.115, "bader_charge_e": 2.65}, "O": {"coordination": 3.2, "bond_A": 2.119, "bader_charge_e": -1.37}}, "mean_stress_in_the_plane_GPa": 3.2}, "r²SCAN": {"a_b_c_A": [5.06, 5.387, 5.174], "angles_deg": [84.8, 90.6, 88.1]}, "PBEsol": {"a_b_c_A": [5.052, 5.364, 5.16], "angles_deg": [84.8, 90.4, 88.1]}, "LDA": {"a_b_c_A": [5.012, 5.311, 5.12], "angles_deg": [84.8, 90.3, 88.1]}, "gap_eV": {"r²SCAN+rVV10": 1.53, "r²SCAN": 1.54, "PBEsol": 1.19, "LDA": 1.11, "HSE06": 2.12}, "last_filled_and_first_empty_levels'_shifts_from_the_polar_phase_eV": {"HSE06": [0.34, 0.28]}, "lowest_sites_found": [{"what": "anion vacancy", "bonded_sites": ["Hf", "Hf", "Hf", "Hf"], "nearest_vacancy_A": 4.1}, {"what": "anion vacancy", "bonded_sites": ["Hf", "Hf", "Hf"], "nearest_vacancy_A": 4.1}]}, "antipolar orthorhombic (Pbca)": {"search": "PET-MAD relaxed 5 starts, of which 5 kept this phase, and r²SCAN+rVV10 refined 3.", "r²SCAN+rVV10": {"a_b_c_A": [5.224, 4.999, 5.027], "angles_deg": [90.2, 90.0, 90.2], "volume_per_cation_site_A3": 32.82, "by_element": {"Hf": {"coordination": 6.6, "bond_A": 2.132, "bader_charge_e": 2.65}, "O": {"coordination": 3.4, "bond_A": 2.13, "bader_charge_e": -1.37}}, "mean_stress_in_the_plane_GPa": 0.8}, "r²SCAN": {"a_b_c_A": [5.235, 5.014, 5.043], "angles_deg": [90.1, 90.1, 90.3]}, "PBEsol": {"a_b_c_A": [5.222, 4.999, 5.025], "angles_deg": [90.2, 90.0, 90.2]}, "LDA": {"a_b_c_A": [5.18, 4.957, 4.979], "angles_deg": [90.2, 90.0, 90.2]}, "gap_eV": {"r²SCAN+rVV10": 1.67, "r²SCAN": 1.65, "PBEsol": 1.37, "LDA": 1.33, "HSE06": 2.26}, "last_filled_and_first_empty_levels'_shifts_from_the_polar_phase_eV": {"HSE06": [-0.02, 0.07]}, "lowest_sites_found": [{"what": "anion vacancy", "bonded_sites": ["Hf", "Hf", "Hf", "Hf"], "nearest_vacancy_A": 2.6}, {"what": "anion vacancy", "bonded_sites": ["Hf", "Hf", "Hf", "Hf"], "nearest_vacancy_A": 2.6}]}, "tetragonal (P4₂/nmc)": {"search": "PET-MAD relaxed 3 starts, of which 3 kept this phase, and r²SCAN+rVV10 refined 4.", "r²SCAN+rVV10": {"a_b_c_A": [5.169, 5.051, 5.051], "angles_deg": [89.3, 90.4, 90.3], "volume_per_cation_site_A3": 32.97, "by_element": {"Hf": {"coordination": 6.4, "bond_A": 2.133, "bader_charge_e": 2.66}, "O": {"coordination": 3.3, "bond_A": 2.134, "bader_charge_e": -1.37}}, "mean_stress_in_the_plane_GPa": 0.7, "rms_shift_from_the_pure_phase_A": 0.14, "share_of_Hf_and_Zr_with_eight_bonds_of_those_that_vacancies_allow": 0.88}, "r²SCAN": {"a_b_c_A": [5.18, 5.092, 5.076], "angles_deg": [88.9, 90.4, 90.0]}, "PBEsol": {"a_b_c_A": [5.159, 5.055, 5.055], "angles_deg": [89.2, 90.4, 90.3]}, "LDA": {"a_b_c_A": [5.106, 4.995, 4.995], "angles_deg": [89.5, 90.7, 90.6]}, "gap_eV": {"r²SCAN+rVV10": 1.41, "r²SCAN": 1.45, "PBEsol": 1.03, "LDA": 1.1, "HSE06": 1.98}, "last_filled_and_first_empty_levels'_shifts_from_the_polar_phase_eV": {"HSE06": [0.33, 0.14]}, "lowest_sites_found": [{"what": "anion vacancy", "bonded_sites": ["Hf", "Hf", "Hf", "Hf"], "nearest_vacancy_A": 2.6}, {"what": "anion vacancy", "bonded_sites": ["Hf", "Hf", "Hf", "Hf"], "nearest_vacancy_A": 2.6}]}, "non-polar orthorhombic (Pbcn)": {"search": "PET-MAD relaxed 2 starts, of which 0 kept this phase, and r²SCAN+rVV10 refined 1.", "not_found": "In r²SCAN+rVV10 it relaxed to a structure nearer to the monoclinic phase. It ended 0.16 Å rms from the pure monoclinic phase, with 0 atoms over 0.7 Å from its sites, and 32% of the way to the Pbcn phase. That end lies at +52.8 meV per formula unit from the polar phase."}, "best-oriented polar": {"search": "PET-MAD relaxed 2 starts, of which 2 kept this phase, and r²SCAN+rVV10 refined 3.", "r²SCAN+rVV10": {"a_b_c_A": [5.229, 5.015, 5.024], "volume_per_cation_site_A3": 32.94, "by_element": {"Hf": {"coordination": 6.6, "bond_A": 2.128, "bader_charge_e": 2.65}, "O": {"coordination": 3.4, "bond_A": 2.127, "bader_charge_e": -1.37}}, "mean_stress_in_the_plane_GPa": -0.1}, "r²SCAN": {"a_b_c_A": [5.243, 5.028, 5.041]}, "PBEsol": {"a_b_c_A": [5.226, 5.015, 5.022]}, "LDA": {"a_b_c_A": [5.181, 4.974, 4.976]}, "gap_eV": {"r²SCAN+rVV10": 1.6, "r²SCAN": 1.58, "PBEsol": 1.3, "LDA": 1.28, "HSE06": 2.17}, "last_filled_and_first_empty_levels'_shifts_from_the_polar_phase_eV": {"HSE06": [0.0, 0.0]}}}, "r²SCAN+rVV10_structure_of_the_polar_phase": {"cell_A": [[10.457, 0.001, -0.001], [-0.003, 10.031, -0.001], [-0.003, 0.001, 10.048]], "fractional_positions": {"Hf": "0.0188 0.0086 0.0015; 0.0172 0.0095 0.4984; 0.9811 0.2435 0.2518; 0.9833 0.2407 0.7505; 0.0168 0.5088 0.9993; 0.0164 0.5095 0.5012; 0.9837 0.7416 0.2501; 0.9840 0.7420 0.7510; 0.2346 0.0095 0.2454; 0.2330 0.0081 0.7502; 0.2666 0.2383 0.0031; 0.2678 0.2407 0.4971; 0.2340 0.5077 0.2500; 0.2336 0.5073 0.7507; 0.2668 0.7403 0.9986; 0.2660 0.7417 0.5005; 0.5139 0.0103 0.0022; 0.5165 0.0089 0.4989; 0.4851 0.2399 0.2460; 0.4832 0.2413 0.7508; 0.5163 0.5088 0.9996; 0.5157 0.5082 0.5001; 0.4834 0.7411 0.2501; 0.4841 0.7413 0.7500; 0.7337 0.0090 0.2508; 0.7332 0.0090 0.7510; 0.7668 0.2414 0.9995; 0.7654 0.2410 0.5008; 0.7327 0.5101 0.2503; 0.7340 0.5089 0.7503; 0.7664 0.7419 0.9997; 0.7662 0.7413 0.5009", "O": "0.1189 0.1460 0.3677; 0.1322 0.1466 0.6245; 0.1179 0.1478 0.8818; 0.0670 0.4083 0.1798; 0.1840 0.4111 0.4329; 0.0647 0.4118 0.6836; 0.1852 0.4122 0.9342; 0.1324 0.6460 0.1258; 0.1174 0.6449 0.3748; 0.1325 0.6457 0.6256; 0.1176 0.6448 0.8750; 0.0654 0.9145 0.1841; 0.1845 0.9124 0.4356; 0.0645 0.9132 0.6830; 0.1829 0.9081 0.9284; 0.3698 0.1036 0.3681; 0.3820 0.1038 0.6247; 0.3672 0.1018 0.8813; 0.3130 0.3325 0.1857; 0.4342 0.3379 0.4335; 0.3149 0.3372 0.6824; 0.4343 0.3377 0.9338; 0.3814 0.6031 0.1253; 0.3670 0.6047 0.3747; 0.3824 0.6045 0.6252; 0.3680 0.6040 0.8748; 0.3172 0.8410 0.1783; 0.4344 0.8380 0.4327; 0.3152 0.8389 0.6832; 0.4352 0.8380 0.9326; 0.6327 0.1455 0.1254; 0.6182 0.1459 0.3755; 0.6318 0.1455 0.6258; 0.6168 0.1457 0.8758; 0.5640 0.4136 0.1827; 0.6848 0.4122 0.4333; 0.5648 0.4109 0.6834; 0.6843 0.4116 0.9329; 0.6317 0.6475 0.1252; 0.6171 0.6459 0.3755; 0.6326 0.6447 0.6253; 0.6180 0.6458 0.8750; 0.5623 0.9149 0.1858; 0.6848 0.9116 0.4325; 0.5655 0.9112 0.6817; 0.6844 0.9131 0.9350; 0.8869 0.1076 0.1251; 0.8672 0.1047 0.3755; 0.8822 0.1042 0.6251; 0.8677 0.1045 0.8753; 0.8135 0.3395 0.1828; 0.9345 0.3386 0.4341; 0.8153 0.3381 0.6834; 0.9335 0.3394 0.9317; 0.8825 0.6046 0.1256; 0.8675 0.6052 0.3754; 0.8826 0.6050 0.6256; 0.8675 0.6046 0.8751; 0.8151 0.8394 0.1830; 0.9345 0.8389 0.4330; 0.8148 0.8381 0.6843; 0.9353 0.8373 0.9345"}}, "notes_on_the_results": {"doubts": ["The cell that is listed as the monoclinic phase is strongly distorted, and lies 29% of the way to the tetragonal phase.", "Of the Hf and Zr that could have eight bonds in the tetragonal cell, fewer keep them in r²SCAN (38%) than in r²SCAN+rVV10 (88%). So that cell has distorted there, and part of the difference between the functionals is one of structure."]}, "run_times": ["one phase's search with PET-MAD, and its r²SCAN+rVV10 relaxations in our DFT code, 5 runs (96 atoms): 79 to 106 s each on 4 vCPUs (AMD EPYC).", "r²SCAN+rVV10 single points in our DFT code with a vacancy on each distinct site, and relaxations with steps from PET-MAD, 10 runs (94 to 95 atoms): 185 to 2,842 s each on 4 vCPUs (AMD EPYC).", "tighter r²SCAN+rVV10 relaxations of the phases in our DFT code, 6 runs (94 atoms): 63 to 255 s each on 8 vCPUs (AMD EPYC, Intel Xeon).", "one phase's r²SCAN+rVV10 relaxations in our DFT code as a clamped film, with starts and steps from PET-MAD, 6 runs (94 atoms): 371 to 2,848 s each on 8 vCPUs (AMD EPYC, Intel Xeon).", "r²SCAN+rVV10 single points in our DFT code, with a search for lower electronic states and Bader charges (94 atoms): 7,813 s on 8 vCPUs (Intel Xeon).", "the phases, bands and saddle relaxed again in r²SCAN, in our DFT code, with steps from PET-MAD (94 atoms): 8,348 s on 8 vCPUs (Intel Xeon).", "tighter r²SCAN relaxations of the phases in our DFT code (94 atoms): 437 s on 8 vCPUs (AMD EPYC).", "r²SCAN single points in our DFT code, with a search for lower electronic states (94 atoms): 879 s on 8 vCPUs (AMD EPYC).", "the phases, bands and saddle relaxed again in PBEsol, in our DFT code, with steps from PET-MAD (94 atoms): 2,693 s on 8 vCPUs (Intel Xeon).", "tighter PBEsol relaxations of the phases in our DFT code (94 atoms): 253 s on 8 vCPUs (AMD EPYC).", "PBEsol single points in our DFT code, with a search for lower electronic states (94 atoms): 955 s on 8 vCPUs (Intel Xeon).", "the phases, bands and saddle relaxed again in LDA, in our DFT code, with steps from PET-MAD (94 atoms): 4,192 s on 8 vCPUs (Intel Xeon).", "tighter LDA relaxations of the phases in our DFT code (94 atoms): 796 s on 8 vCPUs (Intel Xeon).", "LDA single points in our DFT code, with a search for lower electronic states (94 atoms): 192 s on 8 vCPUs (AMD EPYC).", "HSE06 single points in our DFT code, with a search for lower electronic states, 2 runs (94 atoms): 70 to 207 s each on one H100.", "r²SCAN+rVV10 single points in our DFT code, with a search for lower electronic states (94 atoms): 509 s on 8 vCPUs (Intel Xeon)."]}